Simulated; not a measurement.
{"series": "Ir(acac)(CO)2* → Ir(CH3C(O)CC(CH3)O)(CO)2* + H* (acac is acetylacetonate, C5H7O2) on Ir(211)", "what_changes": "the layer that covers the face", "about": "These values are gathered from the members' own records, and the series may have further members that aren't given here. A pair of members is compared in the methods that have both. The methods disagree on it if two put it in opposite orders, each by more than any stated margin, and it's otherwise too close to tell if one is within that margin. Signs are counted likewise. A percentage is null where the mean size is within the margin. Agreement between methods doesn't show that they're right.", "quantities": [{"quantity": "the top above the free molecule, in eV", "methods_and_checks": ["Plane-wave PAW DFT. rev-vdW-DF2 made the structures and vibrations, from starts that learned potentials proposed, and r²SCAN+rVV10, optB88-vdW and RPBE are single points on those structures. optB88-vdW is close kin to rev-vdW-DF2, so their agreement shows little. RPBE has no dispersion, so it binds large fragments too weakly, to the slab and to each other. A star marks what is adsorbed. Energies are electronic, with no zero-point energy unless they say so. PET-MAD ran with D3 dispersion. A covered cell keeps its whole layer, and no barrier to getting through that is counted. Against 15 barriers of small molecules on Ru, Rh, Ir and NiAl, derived from measurements (three are those of functionals that match molecular beams, one of them RPBE), the mean absolute error was 0.41 eV (46% of the mean size) in rev-vdW-DF2, 0.50 (55%) in r²SCAN+rVV10, 0.35 (39%) in optB88-vdW and 0.16 (18%) in RPBE. On average rev-vdW-DF2 put the 7 from the gas 0.56 eV (77%) too low, the 5 splittings on the surface 0.29 eV (31%) too low and the 3 recombinations 0.28 eV (22%) too high. In rev-vdW-DF2, 29 differences between them of over 0.2 eV (0.87 on average) were 58% off, and 86% had the right sign. So rev-vdW-DF2 missed our pass mark (0.2 eV and 25%, with differences under 50% off and 85% right in sign). RPBE met it. Trends between faces are barely tested. No measured case had a halogen, a precursor or a large ligand, or was on Mo or a silicide. That check is of clean faces. Among spectators only two values were checked, water's binding among O on Ru and CO's barrier to burning among O on Rh (with 0.44 of a layer, against the measured 0.5), and the mean absolute error was 0.18 eV (20% of the mean size) in rev-vdW-DF2, 0.33 (37%) in r²SCAN+rVV10, 0.18 (21%) in optB88-vdW and 0.27 (30%) in RPBE. These are too few for a pass."], "members": [{"member": "none", "rev-vdW-DF2": -3.32, "r²SCAN+rVV10": -3.99, "optB88-vdW": -3.12, "RPBE": -1.04}, {"member": "acac*, 3 in the cell, or 1.6 a nm² (acac is acetylacetonate, C5H7O2)", "note": "Its own record lists doubts. ", "rev-vdW-DF2": -2.99, "r²SCAN+rVV10": -3.65, "optB88-vdW": -2.94, "RPBE": -0.34}, {"member": "B*, 4 in the cell, or 2.2 a nm²", "rev-vdW-DF2": -2.54, "r²SCAN+rVV10": -3.13, "optB88-vdW": -2.39, "RPBE": -0.25}, {"member": "Si*, 4 in the cell, or 2.2 a nm²", "rev-vdW-DF2": -2.68, "r²SCAN+rVV10": -3.32, "optB88-vdW": -2.56, "RPBE": -0.59}, {"member": "Al*, 8 in the cell, or 4.4 a nm²", "note": "On the lowest proposed path DFT couldn't converge this step's saddle, so the barrier is only an estimate, which may be too high or too low. Its own record lists doubts.", "r²SCAN+rVV10": -4.55, "optB88-vdW": -3.66, "RPBE": -0.82}, {"member": "H*, 10 in the cell, or 5.5 a nm²", "note": "Its own record lists doubts.", "rev-vdW-DF2": -2.16, "r²SCAN+rVV10": -2.8, "optB88-vdW": -1.95, "RPBE": 0.24}, {"member": "CH3*, 12 in the cell, or 6.6 a nm²", "rev-vdW-DF2": -1.49, "r²SCAN+rVV10": -2.14, "optB88-vdW": -1.38, "RPBE": 2.22}, {"member": "CO*, 14 in the cell, or 7.7 a nm²", "note": "Its own record lists doubts.", "rev-vdW-DF2": -1.28, "r²SCAN+rVV10": -1.98, "optB88-vdW": -1.19, "RPBE": 2.58}, {"member": "NH*, 14 in the cell, or 7.7 a nm²", "note": "Its own record lists doubts.", "rev-vdW-DF2": -1.46, "r²SCAN+rVV10": -2.18, "optB88-vdW": -1.22, "RPBE": 1.61}, {"member": "O*, 14 in the cell, or 7.7 a nm²", "note": "Its own record lists doubts.", "rev-vdW-DF2": -0.16, "r²SCAN+rVV10": -0.91, "optB88-vdW": -0.01, "RPBE": 2.96}]}]}